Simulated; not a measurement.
{"material": "amorphous SiO₂/largely crystalline HfO₂ with an oxide layer of 75% Ta and 25% Al", "family": "dipole layers between amorphous silica and largely crystalline hafnia", "design": {"dopant": "Al", "codopant": "Ta", "share": 75}, "added_cations_1e14_per_cm2": {"Al": 1.81, "Ta": 5.44}, "method": "Learned potentials made this structure. NEP89 quenched the two films, and PET-MAD relaxed them, and then, with every mass set to 25 u, melted the middle of the stack at 5000 K, held it at 3200 K for 4.5 ps, cooled it to 1400 K in 9 ps and then to 100 K, and relaxed it. r²SCAN at 500 eV (PAW, Γ point, dipole correction) then relaxed it for up to 12 steps, towards 0.12 eV/Å. Atoms tagged 0 stayed where the potentials put them, and those tagged 2 moved as one body. The undoped stacks' and crystalline oxides' values were calculated beforehand in the DFT code, with the same PAW files. A threshold shift is the vacuum step of a blank, which is the same stack with a layer of HfO₂, less this stack's.", "check_against_measurements": "This method missed its check: for six elements, differences between mean shifts were 0.32 V off, where 0.25 was allowed and predicting no change gives 0.44. That supports a large change's direction, and not its size. The other quantities are unchecked. Measured with Al alone, in other stacks: +40 mV for each 10¹⁴/cm² (Suarez-Segovia et al., IEEE Electron Device Letters), and +0.12 V for 0.56 nm of its oxide (Zheng et al., IEEE Transactions on Electron Devices, 2022).", "limits": "There is no silicon channel, gate metal or fixed charge, and the layer was put at the interface by hand. The potentials have no explicit long-range electrostatics. PET-MAD's energies favour large dipoles more than r²SCAN's do, so it probably exaggerates differences between layers. The slab's free faces can set its gap. The melt's height is fixed by an assumed volume for each oxide, which the added thickness mostly repeats.", "note": "This is one small glass. Its step scatters from glass to glass by 0.6 to 1.2 V, depending on the layer, so only the mean of many is a prediction. A state's shares are as the DFT code divides it among the atoms, and another division would give other shares.", "zero_of_the_shifts": "The blank only adds HfO₂ to HfO₂, which should shift nothing, yet its vacuum step lies 0.26 ± 0.05 V from that of the stack with no layer, for an unknown cause. So the zero of these shifts is unsure by about that much, and those from the blank were mostly more negative than the measured ones.", "threshold_shift_of_all_cells_V": {"mean": 0.017, "standard_error": 0.079, "cells": 126, "mean_from_the_stack_with_no_layer": 0.278}, "r2SCAN": {"vacuum_step_hafnia_less_silica_eV": -1.411, "slab_gap_eV": 3.647, "highest_filled_state_shares": {"O": 0.95, "Si": 0.01, "Hf": 0.02, "Al": 0.01, "Ta": 0.01}, "lowest_empty_state_shares": {"O": 0.35, "Si": 0.0, "Hf": 0.08, "Al": 0.01, "Ta": 0.56}, "threshold_shift_V": 0.015, "largest_force_left_eV_per_angstrom": 0.06, "dopants": {"Al": {"effective_coordination_number": 4.91, "oxygen_bond_angstrom": 1.839, "share_of_its_oxygens_on_Si": 0.0, "share_of_its_oxygens_on_Hf": 0.67}, "Ta": {"effective_coordination_number": 5.4, "oxygen_bond_angstrom": 1.963, "share_of_its_oxygens_on_Si": 0.11, "share_of_its_oxygens_on_Hf": 0.63}}, "Si_O_Si_bridges": 45, "oxygens_on_one_Si": 6, "O_O_bonds": 0}, "structure_from_the_learned_potentials": {"cell_angstrom": [10.5, 10.5, 30.0], "elements": "O O Si O Si O O O O O Si Si O O O O O O O Si O O Si O O O O O Si O O O O Si O Si O Si O O Si O O O Si O O O Si O Si Si Si Si Si O O O O O O O O O Si Si Si Si O Si O Si O O O Hf O O O O O O O Hf Hf O O O O O Hf Hf O O O O O O Hf Hf O O Hf O Hf O O Hf Hf O Hf Hf O O Hf O Hf O O Hf O O O O O O Hf O Hf O O Hf O O O Hf O Hf Hf O O Hf Hf O O O Al Ta O O O O O O O O Al Ta Ta O O O O O O Ta O O Ta Ta", "tags": "11101100100001111100010011001010101110101001101101000000001100000111111121221212111222211121221111211111122112211222122221212222112211121122211211111111111111111111111111", "positions_angstrom": [[2.307, 3.376, 12.142], [10.256, 4.636, 9.786], [1.092, 0.62, 9.402], [2.556, 7.418, 8.952], [1.518, 1.964, 12.178], [8.298, 0.819, 13.273], [2.048, 0.667, 8.125], [3.734, 3.728, 6.192], [1.301, 9.63, 10.05], [0.396, 8.59, 7.908], [4.088, 7.032, 8.602], [5.14, 9.681, 7.073], [4.251, 5.845, 7.515], [2.433, 0.86, 12.906], [3.404, 9.305, 14.242], [8.138, 3.533, 12.697], [0.187, 7.268, 10.138], [0.901, 5.589, 11.974], [7.866, 5.01, 7.803], [4.957, 4.532, 6.876], [5.914, 10.472, 8.275], [8.111, 10.459, 9.744], [1.022, 4.642, 8.766], [4.654, 8.32, 7.812], [4.776, 10.238, 12.157], [6.097, 8.862, 10.243], [7.579, 8.41, 8.103], [7.849, 2.363, 8.542], [8.96, 2.079, 12.547], [9.134, 9.117, 6.031], [0.074, 2.174, 12.888], [1.551, 3.405, 7.854], [7.205, 4.171, 10.19], [1.189, 8.236, 9.256], [4.647, 1.119, 14.351], [10.229, 5.896, 10.873], [4.977, 7.674, 12.273], [7.139, 3.821, 8.622], [3.589, 5.551, 12.178], [9.204, 5.132, 5.66], [2.254, 4.827, 11.497], [6.347, 9.361, 5.998], [3.873, 10.435, 6.4], [2.269, 4.869, 9.853], [5.784, 9.017, 11.818], [7.524, 7.031, 5.916], [6.201, 5.384, 12.117], [10.163, 1.053, 8.774], [2.306, 0.413, 6.542], [1.42, 1.622, 10.596], [7.704, 5.474, 6.254], [7.001, 9.549, 9.098], [0.225, 5.644, 6.047], [2.143, 3.384, 6.312], [7.676, 8.526, 6.478], [5.615, 3.677, 8.093], [6.231, 4.824, 5.848], [2.024, 1.841, 5.808], [4.818, 6.443, 9.94], [8.989, 2.011, 10.924], [0.423, 7.21, 5.591], [0.58, 5.734, 7.641], [1.295, 9.807, 5.876], [1.266, 4.502, 5.483], [0.193, 8.676, 6.316], [4.96, 6.252, 11.54], [7.614, 4.687, 11.663], [8.759, 1.408, 9.481], [8.762, 5.854, 11.529], [4.423, 2.343, 15.377], [5.817, 2.941, 15.92], [3.796, 0.128, 13.403], [9.188, 6.962, 22.683], [0.48, 3.204, 20.891], [7.439, 9.715, 24.456], [5.691, 8.426, 24.076], [3.996, 0.46, 20.827], [2.193, 4.442, 22.493], [3.883, 8.355, 20.418], [3.942, 2.032, 24.515], [0.313, 5.746, 20.881], [5.558, 0.197, 18.665], [9.033, 5.841, 18.833], [9.195, 3.184, 24.081], [0.44, 0.598, 22.982], [5.696, 4.434, 22.496], [0.444, 2.032, 24.51], [6.265, 5.394, 18.551], [5.412, 2.738, 19.187], [7.373, 5.732, 20.81], [9.189, 8.427, 24.075], [9.322, 9.824, 20.263], [3.936, 9.716, 24.45], [7.44, 7.275, 24.503], [6.718, 9.502, 15.38], [8.528, 7.627, 14.482], [3.956, 5.18, 20.749], [7.771, 10.466, 17.568], [7.44, 5.843, 22.976], [7.277, 1.609, 18.961], [7.404, 0.125, 20.703], [2.566, 2.967, 19.323], [5.468, 9.521, 20.421], [7.83, 3.05, 17.639], [2.307, 9.5, 20.427], [3.938, 7.277, 24.502], [3.94, 4.472, 24.448], [2.011, 4.604, 20.374], [0.72, 1.876, 19.381], [0.436, 9.718, 24.447], [3.939, 5.845, 22.976], [6.612, 4.534, 16.712], [6.298, 8.218, 19.101], [7.444, 2.03, 24.517], [3.941, 0.598, 22.988], [0.442, 4.473, 24.444], [3.938, 5.434, 14.742], [5.694, 9.685, 22.498], [2.191, 6.965, 22.678], [5.695, 3.18, 24.083], [2.193, 1.712, 22.694], [0.616, 1.886, 17.328], [5.69, 6.959, 22.686], [8.731, 7.939, 19.857], [2.188, 9.688, 22.492], [9.193, 4.437, 22.493], [2.193, 3.184, 24.079], [5.694, 1.709, 22.701], [3.846, 1.52, 18.619], [7.604, 3.122, 20.396], [9.191, 1.713, 22.697], [7.442, 0.596, 22.989], [0.531, 0.342, 20.886], [10.13, 9.222, 18.268], [5.718, 5.719, 15.326], [2.189, 8.429, 24.072], [3.374, 5.098, 16.658], [5.829, 4.386, 20.305], [0.44, 5.847, 22.971], [7.445, 4.471, 24.451], [9.184, 9.688, 22.496], [9.254, 4.39, 20.355], [10.17, 0.164, 16.737], [0.441, 7.277, 24.498], [3.675, 1.792, 16.714], [1.394, 5.748, 18.705], [7.447, 6.77, 19.134], [9.694, 3.342, 16.781], [0.763, 8.261, 20.289], [9.294, 1.078, 19.187], [2.104, 7.784, 17.539], [10.323, 6.958, 16.834], [10.105, 3.556, 18.69], [1.583, 10.078, 16.227], [2.494, 6.942, 15.161], [9.281, 1.884, 15.777], [8.764, 6.77, 15.97], [8.109, 9.463, 14.145], [6.454, 9.148, 17.275], [0.638, 4.492, 16.137], [9.716, 9.846, 15.041], [7.216, 9.031, 12.508], [8.483, 4.975, 16.061], [2.213, 0.332, 18.912], [7.55, 7.488, 17.144], [2.845, 8.789, 16.035], [3.668, 3.524, 14.548], [4.535, 9.064, 16.859], [1.708, 5.937, 16.802], [10.388, 7.311, 18.85]]}, "structure_after_r2SCAN": {"cell_angstrom": [10.5, 10.5, 30.0], "elements": "O O Si O Si O O O O O Si Si O O O O O O O Si O O Si O O O O O Si O O O O Si O Si O Si O O Si O O O Si O O O Si O Si Si Si Si Si O O O O O O O O O Si Si Si Si O Si O Si O O O Hf O O O O O O O Hf Hf O O O O O Hf Hf O O O O O O Hf Hf O O Hf O Hf O O Hf Hf O Hf Hf O O Hf O Hf O O Hf O O O O O O Hf O Hf O O Hf O O O Hf O Hf Hf O O Hf Hf O O O Al Ta O O O O O O O O Al Ta Ta O O O O O O Ta O O Ta Ta", "tags": "11101100100001111100010011001010101110101001101101000000001100000111111121221212111222211121221111211111122112211222122221212222112211121122211211111111111111111111111111", "positions_angstrom": [[2.477, 3.506, 12.078], [10.251, 4.632, 9.782], [1.123, 0.636, 9.42], [2.556, 7.418, 8.952], [1.63, 2.133, 12.128], [8.401, 1.125, 13.262], [2.048, 0.667, 8.125], [3.734, 3.728, 6.192], [1.307, 9.638, 10.052], [0.396, 8.59, 7.908], [4.088, 7.032, 8.602], [5.14, 9.681, 7.073], [4.251, 5.845, 7.515], [2.536, 1.075, 12.932], [3.841, 9.896, 14.438], [8.203, 3.747, 12.63], [0.195, 7.282, 10.124], [0.861, 5.596, 11.959], [7.866, 5.01, 7.803], [4.957, 4.532, 6.876], [5.914, 10.472, 8.275], [8.126, 10.476, 9.718], [1.022, 4.642, 8.766], [4.654, 8.32, 7.812], [4.896, 10.536, 12.157], [6.158, 8.943, 10.333], [7.579, 8.41, 8.103], [7.849, 2.363, 8.542], [9.062, 2.341, 12.478], [9.134, 9.117, 6.031], [0.175, 2.424, 12.785], [1.551, 3.405, 7.854], [7.149, 4.222, 10.181], [1.189, 8.236, 9.256], [4.785, 1.854, 14.152], [10.214, 5.919, 10.837], [4.99, 7.864, 12.333], [7.139, 3.821, 8.622], [3.528, 5.847, 12.073], [9.204, 5.132, 5.66], [2.28, 4.964, 11.472], [6.347, 9.361, 5.998], [3.873, 10.435, 6.4], [2.262, 4.937, 9.826], [5.824, 9.225, 11.893], [7.524, 7.031, 5.916], [6.185, 5.554, 12.104], [10.194, 1.08, 8.804], [2.306, 0.413, 6.542], [1.507, 1.664, 10.583], [7.704, 5.474, 6.254], [7.001, 9.549, 9.098], [0.225, 5.644, 6.047], [2.143, 3.384, 6.312], [7.676, 8.526, 6.478], [5.615, 3.677, 8.093], [6.231, 4.824, 5.848], [2.024, 1.841, 5.808], [4.888, 6.572, 9.931], [9.005, 2.1, 10.886], [0.423, 7.21, 5.591], [0.58, 5.734, 7.641], [1.295, 9.807, 5.876], [1.266, 4.502, 5.483], [0.193, 8.676, 6.316], [4.955, 6.45, 11.535], [7.576, 4.842, 11.602], [8.774, 1.423, 9.477], [8.715, 6.0, 11.403], [4.694, 3.057, 15.252], [6.113, 3.641, 15.764], [4.023, 0.624, 13.414], [9.485, 7.924, 22.694], [0.774, 4.126, 20.869], [7.735, 10.677, 24.468], [5.988, 9.388, 24.088], [4.278, 1.395, 20.836], [2.489, 5.405, 22.504], [4.144, 9.276, 20.486], [4.239, 2.994, 24.526], [0.606, 6.683, 20.876], [5.824, 1.064, 18.699], [9.327, 6.714, 18.879], [9.491, 4.146, 24.092], [0.737, 1.561, 22.994], [5.993, 5.396, 22.507], [0.741, 2.995, 24.521], [6.583, 6.227, 18.56], [5.696, 3.654, 19.097], [7.647, 6.647, 20.82], [9.486, 9.389, 24.086], [9.628, 10.7, 20.293], [4.232, 10.679, 24.462], [7.736, 8.237, 24.514], [6.859, 10.105, 15.456], [8.752, 8.122, 14.546], [4.254, 6.066, 20.743], [8.023, 11.281, 17.595], [7.737, 6.806, 22.988], [7.544, 2.432, 19.009], [7.68, 1.009, 20.73], [2.841, 3.848, 19.286], [5.732, 10.422, 20.469], [8.084, 3.743, 17.6], [2.582, 10.434, 20.45], [4.234, 8.239, 24.514], [4.237, 5.434, 24.46], [2.321, 5.48, 20.38], [0.988, 2.763, 19.362], [0.732, 10.68, 24.458], [4.235, 6.808, 22.988], [6.81, 5.2, 16.763], [6.564, 9.072, 19.195], [7.741, 2.992, 24.529], [4.238, 1.561, 23.0], [0.739, 5.435, 24.455], [4.159, 6.201, 14.844], [5.991, 10.647, 22.509], [2.488, 7.927, 22.69], [5.991, 4.143, 24.094], [2.49, 2.675, 22.706], [0.829, 2.686, 17.325], [5.987, 7.921, 22.698], [9.024, 8.822, 19.878], [2.484, 10.651, 22.504], [9.489, 5.4, 22.504], [2.49, 4.146, 24.09], [5.99, 2.672, 22.713], [4.125, 2.406, 18.573], [7.878, 4.018, 20.395], [9.488, 2.675, 22.708], [7.738, 1.558, 23.001], [0.835, 1.28, 20.894], [10.436, 10.088, 18.309], [5.92, 6.466, 15.46], [2.486, 9.391, 24.083], [3.541, 5.811, 16.701], [6.124, 5.276, 20.304], [0.736, 6.81, 22.982], [7.742, 5.433, 24.462], [9.481, 10.65, 22.508], [9.541, 5.279, 20.362], [10.374, 0.927, 16.711], [0.737, 8.239, 24.51], [4.005, 2.516, 16.638], [1.65, 6.528, 18.729], [7.739, 7.644, 19.14], [9.93, 4.092, 16.761], [1.024, 9.202, 20.362], [9.557, 1.933, 19.228], [2.286, 8.576, 17.651], [10.562, 7.761, 16.91], [10.315, 4.393, 18.671], [1.783, 10.846, 16.165], [2.71, 7.727, 15.282], [9.558, 2.65, 15.694], [8.986, 7.494, 16.134], [8.216, 9.898, 14.204], [6.685, 9.969, 17.374], [0.817, 5.308, 16.1], [9.752, 10.408, 15.203], [7.2, 9.293, 12.674], [8.66, 5.73, 16.177], [2.507, 1.217, 18.895], [7.825, 8.32, 17.271], [3.077, 9.572, 16.182], [3.928, 4.301, 14.524], [4.739, 9.866, 17.06], [1.882, 6.709, 16.824], [10.7, 8.171, 18.932]]}, "run_times": ["melt and quench of 2 cells with the learned potential PET-MAD, 64 runs (170 atoms): 2,696 to 5,265 s each on 4 vCPUs (AMD EPYC, Intel Xeon).", "r²SCAN relaxation, 128 runs (170 atoms): 122 to 1,030 s each on 16 vCPUs (AMD EPYC, Intel Xeon).", "HSE06 single point, 4 runs (170 atoms): 577 to 1,175 s each on 16 vCPUs (Intel Xeon)."]}